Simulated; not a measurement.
{"subject": "a clean grain boundary", "material": "Zr (hcp)", "boundary": "(31-42) twin boundary", "method": "Plane-wave PAW DFT in our DFT code, at 0 K, without vibrations or spin–orbit coupling. The cell is a periodic bicrystal of 138 atoms, with two equivalent boundaries about 13 Å apart. r²SCAN relaxed its atoms (to 0.01 eV/Å, from a shaken start in place of the program's test for saddles) and its third vector, with the other two held at r²SCAN's bulk lattice. The boundary's energy is the bicrystal's excess over the perfect crystal, on the same k-points in the plane. The work of separation is the energy to part one boundary into two faces in the same repeat, so it has no plastic work and no larger reconstruction. The faces are as the cut leaves them, and may keep part of the boundary. r²SCAN relaxed the faces on a coarser mesh, and their energy is on the bicrystal's. The values in PBEsol and RPBE are single points on r²SCAN's structures, scaled evenly to each method's own bulk volume. The bicrystal's mesh has 28 k-points, a Gaussian smearing of 0.15 eV is extrapolated to none, and the smooth cutoff's middle is 450 eV in r²SCAN, 450 eV in PBEsol and 450 eV in RPBE. The search for lower electronic states was on for these energies.", "search": "Potentials only proposed the structures. 1,075 trials, many with annealing, varied the grains' slide and the boundary's number of atoms, in repeats of up to 2 coincidence cells. Most ran on the learned potential NEP89, and the learned potential PET-MAD ranked the best. The first two searches, which were independent, ended on the same energy. r²SCAN relaxed 5 candidates, and this is the lowest that ended soundly, or the simplest within 0.003 J/m² plus 0.7% of it. The cut is the weakest that the potential found among 114 flat and wavy ones, with the two weakest compared in r²SCAN.", "lab_check": "This sort missed its lab check, of clean boundaries in metals. The median of three of our higher-energy boundaries stood for a polycrystal. The energies were measured hot, and ours are at 0 K. Works of separation are unchecked.", "our_tests": "These are of samples from all our crystals. Of 62 boundaries searched again, about three times as long and from other seeds, 4 fell by 3 to 5% in energy and no other by over 1%. In 30, grains 1.7 times as thick changed the energy by 1.3% on average (at most 6.5%), and the excess volume by 0.03 Å (10% of its mean). Relaxing 13 again, with no symmetry and the program's own tolerances and test for saddles, left 12 within 0.5%, while one grain of the other transformed. On six, VASP's r²SCAN was within 3% of our DFT code's in the work of separation, and in the energy within 4%, or 0.003 J/m² for a twin of 0.02.", "doubts": ["In our r²SCAN single points the ω phase lies about 15 meV an atom below hcp, so an ω-like core would be favoured.", "Some of these results are doubtful; see the notes after them."], "geometry": {"relation": "The upper grain is the lower one turned by 180° about the boundary's normal.", "disorientation_deg": 43, "lower_grain's_directions": {"x": "[1-10-1]"}, "r²SCAN_lattice_constants_A": [3.245, 3.245, 5.154], "in_series": ["twins by 180° about the boundary's normal"]}, "boundary_energy_J_m2": {"r²SCAN": 0.632, "PBEsol": 0.601, "RPBE": 0.617}, "work_of_separation_J_m2": {"r²SCAN": 2.99, "PBEsol": 3.15, "RPBE": 2.55}, "agreement": "The methods agree on the sign of the boundary's energy, and span 5% of r²SCAN's value. The methods agree on the sign of the work of separation, and span 20% of r²SCAN's value.", "r²SCAN_plain_faces": {"about": "r²SCAN relaxed the perfect crystal's slab, 14 Å thick or more and in its smallest repeat, at the flat cut on this plane that the potential found weakest. Where the grains' planes differ, it's the mean of their two slabs. The work to those faces is the work of that cleaving less the boundary's energy.", "work_of_cleaving_the_perfect_crystal_J_m2": 3.59, "work_of_separation_to_those_faces_J_m2": 2.96}, "r²SCAN_form": {"about": "A bond joins atoms within 3.9 Å. An atom is disturbed if its nearest shells, of twelve or more atoms, lie, as a root mean square, over a tenth of the shortest bond from their places in either grain. A hole's radius is the distance from its middle to the nearest nucleus. Counts are for one boundary.", "excess_volume_A3_per_A2": 0.09, "repeat_in_coincidence_cells": 2, "repeat's_area_A2": 126.0, "the_boundary's_plane_is": "no mirror or glide plane", "disturbed_atoms_per_nm2": 31.7, "net_bonds_missing_per_nm2": 6.3, "bonds_cut_in_separation_per_nm2": 38.1, "shortest_distances_A": {"bicrystal": {"Zr–Zr": 2.8}, "bulk": {"Zr–Zr": 3.19}}, "roomiest_hole's_radius_A": {"bicrystal": 2.29, "bulk": 2.27}}, "r²SCAN_sites": {"about": "The 12 most disturbed of the boundary's unlike sites, and then the bulk's.", "columns": ["element", "height_over_the_boundary_A", "in_each_repeat", "bonds", "shortest_bond_A", "mean_bond_A", "voronoi_volume_A3"], "rows": [["Zr", 0.22, 1, 12, 2.82, 3.34, 24.5], ["Zr", -0.25, 1, 10, 2.8, 3.17, 23.4], ["Zr", 0.13, 1, 12, 3.04, 3.3, 25.0], ["Zr", 0.05, 1, 12, 2.98, 3.33, 24.9], ["Zr", 0.62, 1, 10, 2.83, 3.11, 23.0], ["Zr", 1.33, 1, 14, 3.08, 3.41, 26.1], ["Zr", 1.25, 1, 10, 2.9, 3.07, 22.0], ["Zr", -0.85, 1, 11, 2.96, 3.17, 22.5], ["Zr", -0.95, 1, 11, 3.07, 3.32, 26.2], ["Zr", -1.3, 1, 11, 2.81, 3.12, 21.7], ["Zr", 1.17, 1, 10, 2.81, 3.06, 21.6], ["Zr", -0.95, 1, 10, 2.96, 3.1, 22.8], ["Zr", "bulk", null, 12, 3.19, 3.22, 23.5]]}, "r²SCAN_other_forms": [{"repeat_in_coincidence_cells": 2, "boundary_energy_J_m2": 0.635, "excess_volume_A3_per_A2": 0.08}, {"repeat_in_coincidence_cells": 1, "boundary_energy_J_m2": 0.643, "excess_volume_A3_per_A2": 0.0}], "r²SCAN_structure": {"about": "The relaxed bicrystal, in Cartesian Å. One boundary lies at z = 12.96, and the other at about 0.", "cell": [[15.252, 0.0, 0.0], [-0.659, 8.261, 0.0], [0.0, 0.0, 25.928]], "atoms": ["Zr 11.33 4.68 0.05", "Zr 4.79 4.40 0.13", "Zr 8.17 4.14 0.22", "Zr 1.78 4.72 0.62", "Zr 6.99 6.89 1.01", "Zr 14.67 6.88 1.01", "Zr 10.23 7.54 1.17", "Zr 1.10 1.78 1.19", "Zr 2.48 7.74 1.25", "Zr 5.78 1.28 1.33", "Zr 13.30 1.19 1.45", "Zr 8.93 1.58 1.66", "Zr 14.43 3.92 2.54", "Zr 6.57 3.98 2.59", "Zr 3.59 3.14 2.63", "Zr 11.30 3.23 2.65", "Zr 4.59 6.31 2.87", "Zr 12.30 6.41 2.97", "Zr 9.16 5.54 3.17", "Zr 1.55 5.79 3.50", "Zr -0.46 8.23 3.83", "Zr 10.90 0.33 3.95", "Zr 7.07 7.99 4.00", "Zr 3.40 0.36 4.01", "Zr 1.20 2.84 4.59", "Zr 8.85 2.74 4.62", "Zr 13.34 2.16 4.82", "Zr 5.77 2.12 4.83", "Zr 14.33 5.21 5.31", "Zr 6.82 5.09 5.43", "Zr 3.72 4.61 5.48", "Zr 11.25 4.60 5.50", "Zr 12.34 7.53 6.06", "Zr 4.69 7.56 6.13", "Zr 9.21 6.87 6.31", "Zr 1.52 6.95 6.35", "Zr 3.31 1.73 6.76", "Zr 10.95 1.67 6.83", "Zr 0.18 1.07 6.96", "Zr 7.84 1.01 7.05", "Zr 1.19 3.99 7.49", "Zr 8.83 3.94 7.67", "Zr 13.32 3.41 7.83", "Zr 5.75 3.27 7.91", "Zr 14.39 6.43 8.24", "Zr 6.83 6.39 8.28", "Zr 3.71 5.75 8.39", "Zr 11.28 5.78 8.53", "Zr 13.02 0.40 9.05", "Zr 2.24 0.11 9.15", "Zr 5.46 0.25 9.24", "Zr 9.22 8.25 9.28", "Zr 3.17 3.07 9.83", "Zr 10.90 3.05 9.92", "Zr 0.23 2.37 10.08", "Zr 1.32 5.52 10.28", "Zr 7.87 2.22 10.29", "Zr 8.77 5.32 10.53", "Zr 5.62 4.82 10.57", "Zr 13.43 4.74 10.69", "Zr 14.41 7.50 11.30", "Zr 6.82 7.51 11.59", "Zr 13.09 1.50 11.64", "Zr 5.27 1.72 11.66", "Zr 11.18 6.64 11.86", "Zr 2.30 0.86 12.01", "Zr 3.65 6.68 12.02", "Zr 10.07 0.93 12.12", "Zr 0.38 4.31 12.71", "Zr 3.26 3.58 13.02", "Zr 9.80 3.86 13.10", "Zr 6.42 4.13 13.19", "Zr 12.81 3.54 13.58", "Zr 7.60 1.37 13.98", "Zr -0.08 1.38 13.98", "Zr 4.36 0.72 14.13", "Zr 13.49 6.48 14.15", "Zr 12.12 0.52 14.21", "Zr 8.81 6.98 14.30", "Zr 1.29 7.07 14.41", "Zr 5.66 6.68 14.63", "Zr 0.16 4.35 15.50", "Zr 8.02 4.28 15.55", "Zr 11.00 5.12 15.59", "Zr 3.29 5.04 15.62", "Zr 10.00 1.95 15.84", "Zr 2.30 1.85 15.93", "Zr 5.43 2.72 16.13", "Zr 13.05 2.47 16.46", "Zr 15.05 0.03 16.79", "Zr 3.69 7.93 16.91", "Zr 7.52 0.27 16.97", "Zr 11.19 7.91 16.97", "Zr 13.39 5.42 17.55", "Zr 5.74 5.52 17.58", "Zr 1.25 6.10 17.78", "Zr 8.82 6.15 17.80", "Zr 0.26 3.05 18.28", "Zr 7.77 3.17 18.39", "Zr 10.87 3.66 18.45", "Zr 3.34 3.66 18.46", "Zr 2.25 0.73 19.02", "Zr 9.91 0.71 19.09", "Zr 5.38 1.39 19.28", "Zr 13.07 1.31 19.32", "Zr 11.28 6.53 19.73", "Zr 3.65 6.59 19.80", "Zr 14.42 7.19 19.92", "Zr 6.75 7.25 20.02", "Zr 13.40 4.27 20.46", "Zr 5.77 4.32 20.63", "Zr 1.27 4.85 20.79", "Zr 8.84 4.99 20.88", "Zr 0.20 1.83 21.21", "Zr 7.76 1.88 21.25", "Zr 10.88 2.52 21.35", "Zr 3.32 2.48 21.49", "Zr 1.57 7.86 22.01", "Zr 12.35 8.15 22.11", "Zr 9.13 8.01 22.20", "Zr 5.37 0.01 22.25", "Zr 11.42 5.19 22.80", "Zr 3.69 5.21 22.88", "Zr 14.36 5.90 23.05", "Zr 13.28 2.74 23.24", "Zr 6.72 6.04 23.25", "Zr 5.82 2.94 23.50", "Zr 8.97 3.45 23.53", "Zr 1.16 3.53 23.65", "Zr 0.18 0.76 24.27", "Zr 7.77 0.75 24.56", "Zr 1.50 6.76 24.60", "Zr 9.32 6.54 24.63", "Zr 3.42 1.62 24.82", "Zr 12.30 7.40 24.97", "Zr 10.94 1.58 24.98", "Zr 4.52 7.33 25.08", "Zr 14.21 3.96 25.67"]}, "notes_on_the_results": {"doubts": ["The grains are distorted even in their middles (an atom's neighbours lie up to 0.20 Å from their places), so the two boundaries interact. ", "Its other forms may differ from it only in their grains' thickness.", "58% of the cell's atoms fit neither grain, so this is a wide layer, perhaps of another phase, whose energy needn't be a sharp boundary's and may depend on the cell.", "In r²SCAN and RPBE the cleaved cell is spin-polarised."]}, "run_times": ["search for the boundary's low forms, on the learned potential NEP89 (in LAMMPS) and the learned potential PET-MAD, 2 runs: 286 to 326 s each on 16 vCPUs (AMD EPYC, Intel Xeon).", "r²SCAN relaxation of the bulk, in our DFT code (2 atoms): 30 s on 16 vCPUs (AMD EPYC).", "r²SCAN relaxation of one form of the boundary, with single points of it and of the perfect crystal, in our DFT code, 3 runs (70 to 74 atoms): 456 to 605 s each on 16 vCPUs (AMD EPYC, Intel Xeon).", "r²SCAN relaxation of one form of the boundary, with single points of it and of the perfect crystal, in our DFT code (138 atoms): 782 s on 32 vCPUs (Intel Xeon).", "r²SCAN relaxation of one form of the boundary, with single points of it and of the perfect crystal, in our DFT code (138 atoms): 38 s on one H100.", "r²SCAN single points of the bicrystal and the perfect crystal, in our DFT code, 3 runs (70 to 138 atoms): 52 to 117 s each on one H100.", "search for the weakest cut, on the learned potential PET-MAD (138 atoms): 134 s on 16 vCPUs (Intel Xeon).", "r²SCAN relaxation and single point of the cleaved cell, in our DFT code, 3 runs (38 to 138 atoms): 87 to 689 s each on one H100.", "PBEsol relaxation of the bulk, in our DFT code (2 atoms): 18 s on 16 vCPUs (AMD EPYC).", "PBEsol single points of the bicrystal and the perfect crystal, in our DFT code (138 atoms): 44 s on one H100.", "PBEsol single point of the cleaved cell, in our DFT code (138 atoms): 37 s on one H100.", "RPBE relaxation of the bulk, in our DFT code (2 atoms): 19 s on 16 vCPUs (AMD EPYC).", "RPBE single points of the bicrystal and the perfect crystal, in our DFT code (138 atoms): 50 s on one H100.", "RPBE single point of the cleaved cell, in our DFT code (138 atoms): 105 s on one H100.", "search for the perfect crystal's weakest flat cut, on the learned potential PET-MAD (38 atoms): 27 s on 8 vCPUs (AMD EPYC)."]}